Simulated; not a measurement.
{"material": "5 layers of WSe₂, stacked as AbA BcB AbA BaB AbA", "series": ["5 layers of WSe₂: the stacking changes"], "method": "Plane-wave PAW DFT in VASP, with static nuclei and a dipole correction, for a free-standing stack. It's relaxed in r²SCAN+rVV10 at 380 eV and 12×12 k-points, and again in each of rev-vdW-DF2, optB86b-vdW and LDA, on that method's own lattice. The lattice is the lone layer's. HSE06-D3(BJ) gives single points on the r²SCAN+rVV10 structures, at 350 eV and 6×6 k-points. Levels are generalised Kohn–Sham ones, on the mesh and the lines of symmetry, or for HSE06 on its mesh and at the main method's edges and valleys. Spin–orbit coupling is left out unless it's named, and starts with spin were tried in r²SCAN+rVV10. Each layer's type of structure is assumed, and it may never have been made in that form. The stacking is chosen, and keeps its threefold symmetry. It needn't be the lowest. The FFT grids are set by hand, so that compared runs share them, and VASP warns wherever one is under its accurate size.", "definitions": "A stacking's letters are its planes' sites from the bottom, with capitals for the anions and a space between layers. Two layers are parallel if the sites run the same way from the first plane of each to its second. The binding energy is against the layers alone on the same lattice, per area of one interface, and a spacing is between the facing planes of atoms. The potential's step is the electrostatic potential in the vacuum above less that below, and so is positive where the dipole points up. An electron's vacuum level is that much higher below than above. The polarisation is the dipole per area, which is ε₀ times the step. The moved electrons are those that cross the middle of a gap as the layers are put together.", "known_errors": ["Against measurements, r²SCAN+rVV10's mean absolute error, as a share of their mean, is 16% for the steps of BN's and four dichalcogenides' parallel stacks of 2 to 6 layers (chiefly Wang et al., arXiv:2108.07659, and Cao et al., arXiv:2407.20303; 14 values, mostly too low; 18% in changes between like cases, with 13 of 16 the right way; mark met); 0.3% for hexagonal layers' lattice constants, against their bulk crystals' (11 values, mostly too high; 2.2% in changes between like cases, with 53 of 53 the right way; mark met); 1.6% for the distances between layers' middles, against their bulk crystals' (13 values, mostly too high; 3.4% in changes between like cases, with 67 of 67 the right way; mark met). The marks are our own, and were set beforehand.", "r²SCAN+rVV10's steps are 10% off measured ones in bilayers and 20% in thicker stacks, for BN and dichalcogenides. It puts MoS₂'s above those of WS₂, MoSe₂ and WSe₂, where the one study of all four puts it lowest.", "The LDA has no long-range dispersion. Its binding energies in an early sample of bilayers differ from r²SCAN+rVV10's by 34% (144 cases, mostly below, and 50% at worst).", "Band edges and gaps weren't checked against measurements. These methods' gaps, HSE06's included, are usually under a free layer's quasiparticle gap."], "layers": [{"layer": "WSe₂", "structure": "trigonal prismatic (H)", "r²SCAN+rVV10": {"own_lattice_constant_A": 3.303, "strain_percent": 0.0, "size_of_its_own_step_V": 0.0}}], "each_layer_against_the_one_below": ["parallel", "parallel", "antiparallel", "antiparallel"], "lattice_constant_A": {"r²SCAN+rVV10": 3.303, "rev-vdW-DF2": 3.299, "optB86b-vdW": 3.297, "LDA": 3.252}, "binding_energy_meV_per_A2": {"r²SCAN+rVV10": 22.21, "LDA": 12.93}, "spacings_from_the_bottom_A": {"r²SCAN+rVV10": [3.279, 3.273, 3.26, 3.267], "rev-vdW-DF2": [3.185, 3.186, 3.179, 3.177], "optB86b-vdW": [3.197, 3.198, 3.189, 3.188], "LDA": [3.081, 3.09, 3.074, 3.066]}, "potential's_step_mV": {"r²SCAN+rVV10": 0.7, "rev-vdW-DF2": 0.0, "optB86b-vdW": 0.0, "LDA": -1.1, "HSE06-D3(BJ)": 0.6}, "methods_agree_on_its_sign": "too small to tell", "polarisation_pC_per_m": {"r²SCAN+rVV10": 0.006, "rev-vdW-DF2": 0.0, "optB86b-vdW": 0.0, "LDA": -0.01, "HSE06-D3(BJ)": 0.005}, "rise_of_the_mean_potential_at_the_atoms_from_each_layer_to_the_next_mV": {"r²SCAN+rVV10": [-38.7, 46.8, 0.2, -7.2], "rev-vdW-DF2": [-40.7, 50.5, 0.5, -9.7], "rev-vdW-DF2 with spin–orbit coupling": [-40.3, 49.6, 0.4, -9.3], "optB86b-vdW": [-39.2, 48.1, 0.5, -8.8], "LDA": [-49.4, 61.3, 1.1, -13.1], "HSE06": [-35.8, 44.2, 0.2, -7.5]}, "electrons_moved_up_across_each_gap_1e12_per_cm2": {"r²SCAN+rVV10": [1.35, -1.46, 0.02, 0.1]}, "gap_eV": {"r²SCAN+rVV10": 1.224, "rev-vdW-DF2": 1.034, "rev-vdW-DF2 with spin–orbit coupling": 0.927, "optB86b-vdW": 1.059, "LDA": 0.946, "HSE06": 1.617}, "valence_and_conduction_edges_against_the_vacuum_above_eV": {"r²SCAN+rVV10": [-5.052, -3.828], "rev-vdW-DF2": [-5.072, -4.038], "rev-vdW-DF2 with spin–orbit coupling": [-5.017, -4.09], "optB86b-vdW": [-5.035, -3.976], "LDA": [-5.046, -4.1], "HSE06": [-5.228, -3.611]}, "their_places": {"r²SCAN+rVV10": ["Γ, with 8%, 35%, 36%, 18% and 3% on the layers from the bottom", "0.53 of the way from Γ to K, with 4%, 12%, 33%, 36% and 15% on the layers from the bottom"], "rev-vdW-DF2 with spin–orbit coupling": ["Γ, with 9%, 38%, 35%, 16% and 3% on the layers from the bottom", "0.56 of the way from Γ to K, with 11%, 23%, 40%, 16% and 9% on the layers from the bottom"], "HSE06": ["Γ, with 8%, 34%, 36%, 19% and 4% on the layers from the bottom", "0.53 of the way from Γ to K, with 4%, 13%, 33%, 36% and 14% on the layers from the bottom"]}, "r²SCAN+rVV10_structure": {"cell_A": [[2.8606, -1.6516, 0.0], [2.8606, 1.6516, 0.0], [0.0, 0.0, 44.0]], "fractional_positions": {"Se": "0.0000 0.0000 0.1618; 0.0000 0.0000 0.2376; 0.3333 0.3333 0.3121; 0.3333 0.3333 0.3879; 0.0000 0.0000 0.4623; 0.0000 0.0000 0.5381; 0.3333 0.3333 0.6122; 0.3333 0.3333 0.6880; 0.0000 0.0000 0.7622; 0.0000 0.0000 0.8380", "W": "0.3333 0.3333 0.1996; 0.6667 0.6667 0.3500; 0.3333 0.3333 0.5002; 0.0000 0.0000 0.6501; 0.3333 0.3333 0.8002"}}, "run_times": ["r²SCAN+rVV10 relaxation in VASP, 3 runs (3 atoms): 64 to 112 s each on 8 vCPUs (AMD EPYC).", "r²SCAN+rVV10 relaxation in VASP (15 atoms): 1,525 s on 16 vCPUs (AMD EPYC).", "r²SCAN+rVV10 single point and bands in VASP (15 atoms): 294 s on 32 vCPUs (AMD EPYC).", "rev-vdW-DF2 relaxation in VASP, 2 runs (3 atoms): 71 to 74 s each on 8 vCPUs (AMD EPYC).", "rev-vdW-DF2 relaxation in VASP (15 atoms): 382 s on 16 vCPUs (AMD EPYC).", "rev-vdW-DF2 single point and bands in VASP (15 atoms): 221 s on 16 vCPUs (Intel Xeon).", "rev-vdW-DF2 single point and bands with spin–orbit coupling in VASP (15 atoms): 1,146 s on 32 vCPUs (AMD EPYC).", "optB86b-vdW relaxation in VASP, 2 runs (3 atoms): 71 to 81 s each on 8 vCPUs (AMD EPYC, Intel Xeon).", "optB86b-vdW relaxation in VASP (15 atoms): 371 s on 16 vCPUs (Intel Xeon).", "optB86b-vdW single point and bands in VASP (15 atoms): 209 s on 16 vCPUs (AMD EPYC).", "LDA relaxation in VASP, 2 runs (3 atoms): 26 to 29 s each on 8 vCPUs (AMD EPYC).", "LDA relaxation in VASP (15 atoms): 450 s on 16 vCPUs (AMD EPYC).", "LDA single point and bands in VASP (15 atoms): 239 s on 16 vCPUs (AMD EPYC).", "r²SCAN+rVV10 single points with spin in VASP (15 atoms): 1,352 s on 16 vCPUs (AMD EPYC).", "r²SCAN+rVV10 single points of the layers, together and alone, in VASP (15 atoms): 542 s on 16 vCPUs (AMD EPYC).", "HSE06-D3(BJ) single point in VASP (15 atoms): 935 s on 32 vCPUs (AMD EPYC)."]}